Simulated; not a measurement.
{"property": "binding of a point defect to a dislocation", "host": "AlSb", "host_structure": "zinc-blende", "dislocation": "90° Shockley partial", "burgers_vector": "1/6⟨112⟩, 2.52 Å long", "line": "⟨110⟩", "glide_plane": "{111}", "core": "Sb core", "form": "glide set, with the double-period reconstruction", "defect": "O in place of Sb", "series": ["Substitutes for Sb, and its vacancy, at the 90° Shockley partial (Sb core; double period) in AlSb, by defect", "O in place of Sb at the dislocations of AlSb, by dislocation"], "definition": "The defect's energy in the perfect crystal less that at its best place found at the core, each over the same cell without it, so that a positive value means attraction. The defect is defined by the atoms added and removed, and may take any shape. The main value has the Fermi level 40% of the way up each method's own gap, which is about as near to the middle as the clean cores stay neutral in both r²SCAN and HSE06, and on each side the charge that HSE06 makes stable there, among those found. The cores' own bands keep their filling.", "cell": "A periodic cell of 576 atoms, 17.5 Å long along the line, has two straight dislocations of opposite sign, joined by a ribbon of intrinsic stacking fault. Each lies 21 Å from the nearest other, and the cell was strained to cancel its mean stress, except along the line. The two cores are chemically unlike, and can carry opposite charges, which shifts each one's electrostatic potential. One dislocation takes the defect.", "method": "Plane-wave PAW DFT in our DFT code, at 0 K, with no vibrations or spin–orbit coupling. Every run has a cutoff of 330 eV (the middle of its fade, and below the program's default for many elements), with our DFT code's larger frozen core for Sb, and Gaussian smearing of 0.01 eV. r²SCAN relaxed the structures, at its own lattice. The values in HSE06 and a dielectric-dependent r²SCAN hybrid (9.7% exact exchange, which is 1/ε∞ in r²SCAN) are single points on those. Each supercell's energy follows our DFT code's search for lower electronic states, magnetic ones included. The reference is a perfect supercell of 576 atoms with the same length along the line. Forces are under 0.02 eV/Å, at the k-point (¼, ¼, ¼). Charged cells have Kumagai and Oba's correction, with r²SCAN's static permittivity (a mean of 11.6), and the two cells are aligned by the potential at the atoms farthest from the cores. A charge counts only where our own test finds its carriers bound to the defect, and not spread through the cell or along a core. A carrier that only a hybrid's own relaxation would trap is missed.", "search": "At the core the learned potential PET-MAD made 64 relaxations, from unlike sites and from random leaps. At each charge of the main search another learned potential relaxed 44 starts. DFT relaxed 22 structures: the lowest of those and some sites picked for their strain or bonding, and at other charges its own lowest and some with a bond opened. The perfect crystal was searched likewise, with 15 in DFT.", "known_errors": "This kind of calculation missed its small check against measurements. In Si, r²SCAN binds neutral O 44% and neutral B 90% more strongly than measured, and neutral Au 53% more weakly, though measurements average over sites. A weaker check of sites, mostly against images of nitride alloys, passed with 9 of 10: in eight cases in GaN, AlN and diamond (four from one experiment) r²SCAN puts the solute on the observed side of the core, as its size alone would, and in GaN it picks the dislocation that gathers more Al, but not the one that gathers more Mg. Binding energies in other hosts, and the charge levels, are unchecked. In 15 repeats, a cell with 1.8 times the atoms changed r²SCAN's binding by 0.025 eV (3%) on average, and by up to 0.08 eV (20%) for a charged dopant in GaAs. In 5, a longer line changed it by 0.016 eV (1%) on average. In 29 random cases, two searches from different seeds, one twice as wide and neither with exchanges of atoms, gave main values within 0.05 eV in 25. For a vacancy and an interstitial in SiC they differed by 0.6 and 0.7 eV (19 and 66%). In 6 cases the energy at some charge differed by over 0.1 eV, so the other charges and the levels are less sure. On 67 bindings in 14 semiconductors, r²SCAN in VASP differed by 0.024 eV (2%) on average, and at most by 0.18 eV (43%), for Cu in InP. That leaves out five in which VASP ended in another spin state, and those in which it gave no value. In 58 tests of r²SCAN, PBEsol and RPBE on small cells, these settings gave forces within 0.5% of those at 600 eV with the default cores.", "doubts": ["A charged defect's binding here includes the electrostatic potential of a charged line, which depends on the distance to the other core, and in a real crystal on its screening."], "charge": {"at_the_core": -1, "in_the_perfect_crystal": 1}, "binding_energy_eV": {"r²SCAN": 2.55, "HSE06": 2.36, "dielectric-dependent r²SCAN hybrid": 2.48}, "agreement": "All find attraction. They span 0.19 eV, or 8% of their mean size.", "second_code": {"about": "r²SCAN single points on the same structures and k-points, in VASP at 520 eV with its own PAW files and from the same starting moments, with the charge +1 on both sides.", "binding_eV": {"VASP": 0.93, "our DFT code": 0.92}}, "by_charge": {"+1": {"r²SCAN at the core": "3 Al at 1.88–1.91 Å, 0.0 μB, and metastable, as freeing carriers to a band gains 0.41 eV", "r²SCAN in the perfect crystal": "3 Al at 1.93 Å, 0.0 μB"}, "0": {"r²SCAN at the core": "3 Al at 1.87–1.89 Å, 1.0 μB, and metastable, as freeing carriers to a band gains 0.74 eV", "r²SCAN in the perfect crystal": "3 Al at 1.91 Å, 1.0 μB"}, "−1": {"r²SCAN at the core": "3 Al at 1.86–1.91 Å, 0.0 μB", "r²SCAN in the perfect crystal": "3 Al at 1.87–1.93 Å, 0.0 μB", "binding_eV": {"r²SCAN": 2.4, "HSE06": 2.4}}, "−2": {"r²SCAN at the core": "3 Al at 1.86–1.95 Å, 1.0 μB, but not stable while the clean core is neutral, so the core itself may hold these carriers", "r²SCAN in the perfect crystal": "3 Al at 1.81–1.91 Å, 1.0 μB, and metastable, as freeing carriers to a band gains 0.06 eV"}, "−3": {"r²SCAN at the core": "3 Al at 1.86–1.93 Å, 0.0 μB, but not stable while the clean core is neutral, so the core itself may hold these carriers", "r²SCAN in the perfect crystal": "leaves electrons in a band"}}, "charge_levels": {"about": "Transitions between the charges that count, in eV above the perfect crystal's valence edge, so with no shallow, hydrogen-like ones. HSE06 has only the charges that r²SCAN makes stable, or nearly so, in or near its gap, at the core or in the crystal. The core's are given only within the window in which the clean core stays neutral, as judged by the clean array's bands and by opening a bond to trap two carriers. Here it's narrowed by a deeper trap, which separate runs found by relaxing a guest's charged form without the guest.", "r²SCAN": {"crystal's_gap": 1.52, "in_the_perfect_crystal": {"+1/−1": 0.53}, "window": [0.31, 0.63], "at_the_core": "none found", "binding_eV_with_the_Fermi_level_at_the_window's_ends": [1.96, 2.4]}, "HSE06": {"crystal's_gap": 1.79, "in_the_perfect_crystal": {"+1/−1": 0.74}, "window": [0.31, 0.85], "at_the_core": "none found", "binding_eV_with_the_Fermi_level_at_the_window's_ends": [1.55, 2.4]}}, "by_place": {"about": "r²SCAN's binding at each unlike place that it relaxed, with the charge +1 there and in the perfect crystal. It leaves out 5 where the defect didn't hold that charge or the other dislocation changed, which may be lower.", "columns": ["x from the core's middle (Å)", "y", "the clean site's volume (% over the crystal's)", "nearest atoms", "binding (eV)"], "rows": [[-2.0, -4.5, -5.6, "3 Al at 1.88–1.91 Å", 0.92], [-9.9, 11.0, 0.1, "3 Al at 1.93–1.94 Å", -0.04, "between the dislocations"]]}, "structures_in_r²SCAN": {"about": "Of the main states. Atoms are given in Å from the guest, with z along the line, and at the core y normal to {111}. The crystal's nearest neighbours are 2.68 Å apart. A Löwdin charge depends on its basis, and suits only a comparison of the two places.", "clean_core": {"period_ang": 8.74, "in_8.74_ang_of_line": {"rings_of_3_4_5_or_7_atoms": {"5": 4, "7": 8}, "atoms_without_their_four_usual_neighbours": {"Sb bonded to 3 Al and 1 Sb": 4}}, "shortest_and_longest_bonds_ang": {"Al–Sb": [2.61, 2.79], "Sb–Sb": [2.9, 2.9]}, "least_and_greatest_bond_angle_deg": [95, 133]}, "at_the_core": {"ang_from_the_core's_middle": 1.0, "side": "the extra half-plane's (compressed)", "clean_site's_Voronoi_volume_percent_over_the_crystal's": 4.7, "clean_site's_neighbours": {"Al": 3, "Sb": 1}, "electron's_potential_energy_at_the_clean_site_over_the_far_atoms'_eV": -0.8, "nearest_atoms": "3 Al at 1.86–1.91 Å", "ang_off_its_site": 0.89, "host_atoms_that_moved_over_0.3_bonds": 1, "Lowdin_charge_e": -0.82, "moment_added_to_the_cell_muB": 0.0, "charge_correction_eV": 0.05, "atoms": ["O 0.00 0.00 0.00", "Al 0.50 0.93 -1.53", "Al -0.13 -1.89 0.02", "Al -0.13 0.84 1.71", "Sb 2.76 0.35 2.19", "Sb -2.96 0.28 1.99", "Sb 3.05 0.32 -2.11", "Sb -0.78 0.12 -3.71", "Sb 0.91 -3.09 2.23", "Sb 1.01 -3.22 -2.04", "Sb -2.50 -3.16 -0.09", "Sb -0.02 3.67 -2.01", "Sb -0.07 3.63 2.12", "Sb -3.42 0.15 -2.53", "Al 4.20 1.27 0.09", "Al -4.26 1.23 -0.14", "Al 3.41 -2.26 2.20", "Al 3.48 -2.33 -2.17"]}, "in_the_perfect_crystal": {"nearest_atoms": "3 Al at 1.93 Å", "ang_off_its_site": 0.71, "host_atoms_that_moved_over_0.3_bonds": 0, "Lowdin_charge_e": -0.8, "moment_added_to_the_cell_muB": 0.0, "charge_correction_eV": 0.07, "atoms": ["O 0.00 0.00 0.00", "Al -1.17 0.83 -1.29", "Al 1.71 0.83 0.36", "Al -0.21 -1.89 0.36", "Sb -0.28 0.20 -3.74", "Sb 0.94 -3.26 -1.64", "Sb 3.39 0.20 -1.64", "Al -1.90 1.34 3.30", "Sb 3.23 0.23 2.60", "Sb 0.86 -3.13 2.60", "Sb -1.51 3.58 -1.48", "Sb -3.88 0.23 -1.48", "Sb 2.05 3.58 0.56", "Sb -2.69 -3.13 0.56", "Al 3.48 -2.46 -1.67", "Al -0.31 -2.46 -3.85", "Al 2.22 1.11 -3.85"]}}, "run_times": ["r²SCAN relaxation of the host alone in the dipole's cell, with a search for lower electronic states, in our DFT code (576 atoms): 659 s on 32 vCPUs (AMD EPYC).", "a search of a defect's sites and shapes, with the learned potential PET-MAD, 2 runs (576 atoms): 265 to 339 s each on 16 vCPUs (AMD EPYC, Intel Xeon).", "r²SCAN relaxation of the defect in the dipole's cell, with a search for lower electronic states, in our DFT code, 22 runs (576 atoms): 37 to 116 s each on one H100.", "relaxations with a learned potential, and not DFT, 10 runs (576 atoms): 3 to 11 s each on one shared H100.", "r²SCAN relaxation of the host after the guest has left, in the dipole's cell, with a search for lower electronic states, in our DFT code, 6 runs (576 atoms): 39 to 60 s each on one H100.", "HSE06 single point of the defect in the dipole's cell, with a search for lower electronic states, in our DFT code, 4 runs (576 atoms): 68 to 80 s each on one H100.", "HSE06 single point of the host alone in the dipole's cell, with a search for lower electronic states, in our DFT code (576 atoms): 63 s on one H100.", "r²SCAN relaxation of carriers that the clean core traps, in the dipole's cell, with a search for lower electronic states, in our DFT code, 2 runs (576 atoms): 58 to 95 s each on one H100.", "HSE06 single point of carriers that the clean core traps, in the dipole's cell, with a search for lower electronic states, in our DFT code (576 atoms): 68 s on one H100.", "dielectric-dependent r²SCAN hybrid single point of the defect in the dipole's cell, with a search for lower electronic states, in our DFT code (576 atoms): 92 s on one H100.", "dielectric-dependent r²SCAN hybrid single point of the host alone in the dipole's cell, with a search for lower electronic states, in our DFT code (576 atoms): 90 s on one H100.", "r²SCAN relaxation of the host alone in the perfect supercell, with a search for lower electronic states, in our DFT code (576 atoms): 31 s on one H100.", "r²SCAN relaxation of the defect in the perfect supercell, with a search for lower electronic states, in our DFT code, 15 runs (576 atoms): 38 to 284 s each on one H100.", "HSE06 single point of the defect in the perfect supercell, with a search for lower electronic states, in our DFT code, 4 runs (576 atoms): 68 to 78 s each on one H100.", "HSE06 single point of the host alone in the perfect supercell, with a search for lower electronic states, in our DFT code (576 atoms): 67 s on one H100.", "dielectric-dependent r²SCAN hybrid single point of the defect in the perfect supercell, with a search for lower electronic states, in our DFT code (576 atoms): 89 s on one H100.", "dielectric-dependent r²SCAN hybrid single point of the host alone in the perfect supercell, with a search for lower electronic states, in our DFT code (576 atoms): 93 s on one H100."]}